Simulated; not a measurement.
{"formula": "Mg4In5Al", "space_group": "P4/m", "property": "relaxed structure and formation energy", "method": {"name": "r²SCAN", "program": "dft", "known_error": "On alloys and other crystals with few anions or none in our tests, it missed measured formation enthalpies by 0.05 eV per atom and volumes by 1.5% on average. Its competing phases and elements may have used any of our builds. Put on one zero, their energies agreed within 0.13 meV per atom in nine of ten, but about one magnetic run in fifty ended in another state."}, "notes": ["A learned potential took the relaxation's first steps, and DFT finished it. No distortion of lower symmetry was looked for, except any that an order of spins or orbitals brings, so the crystal may be unstable against one.", "The hull is built from a list of measured and predicted phases of these elements, in the same method. Most of those were relaxed by a learned potential and then loosely by DFT, which in a few left the potential's cell as it was.", "The states at the Fermi level are averaged over about 0.1 eV.", "A label such as In1 counts that element's sites, in the structure's order.", "The formation energy is relative to hcp Mg, tetragonal In and fcc Al.", "Our list of phases has no other structure of this formula, so none was compared."], "structure": {"cell": {"a": 7.158, "c": 4.396}, "sites": [["Mg", "4j", 0.2071, 0.3974, 0], ["In", "1a", 0, 0, 0], ["In", "4k", 0.1141, 0.6877, 0.5], ["Al", "1d", 0.5, 0.5, 0.5]], "relaxed_in": "r²SCAN", "before_relaxation": {"source": "a calculated one, made by putting other elements into a structure from the Materials Project or the Crystallography Open Database and relaxing it with the learned potential PET-OMat", "space_group": "P4/m", "cell": {"a": 7.173, "c": 4.541}, "sites": [["Mg", "4j", 0.2049, 0.4004, 0], ["In", "1a", 0, 0, 0], ["In", "4k", 0.1155, 0.6924, 0.5], ["Al", "1d", 0.5, 0.5, 0.5]]}}, "values": {"formation_energy_eV_per_atom": -0.066, "energy_above_hull_meV_per_atom": 47, "cohesive_energy_eV_per_atom": 2.31, "band_gap_eV": 0.0, "states_at_fermi_level_per_eV_per_atom": 0.38, "unenhanced_sommerfeld_coefficient_mJ_per_K2_per_mol_of_atoms": 0.89, "density_g_per_cm3": 5.15, "volume_Å3_per_atom": 22.53, "magnetic_order": "none", "dimensions_of_bonding": 3, "is_polar": false, "nearest_neighbours_Å": {"In–Al": 3.07, "Mg–In": 3.08}, "neighbours": {"Mg": "7 In at 3.08 to 3.24 Å, 2 Al at 3.13 Å and 3 Mg (2 at 3.14 and 1 at 3.31 Å) [cuboctahedron]", "In1": "4 Mg at 3.21 Å and 8 In at 3.24 Å [cuboctahedron]", "In2": "1 Al at 3.07 Å, 6 Mg (2 at 3.08, 2 at 3.10 and 2 at 3.24 Å) and 5 In (1 at 3.14, 2 at 3.24 and 2 at 3.37 Å) [cuboctahedron]", "Al": "4 In at 3.07 Å and 8 Mg at 3.13 Å [cuboctahedron]"}, "lowest_mixture_of_other_formulas": [{"formula": "Mg3In4", "space_group": "Cmmm", "share_of_atoms": 0.7, "formation_energy_eV_per_atom": -0.123, "structure_is_by_analogy": true}, {"formula": "MgIn", "space_group": "P4/mmm", "share_of_atoms": 0.2, "formation_energy_eV_per_atom": -0.136, "structure_is_from": "the Materials Project"}, {"formula": "Al", "share_of_atoms": 0.1}], "energy_above_that_mixture_meV_per_atom": 47}, "notes_on_the_results": {"notes": ["No moments survive from a start with parallel spins."]}, "run_times": {"relaxation_and_ground_state": ["The learned potential PET-MAD, first guess at the structure, which DFT may not use (10 atoms): 12 s on 4 vCPUs (AMD EPYC).", "r²SCAN single point, 4 runs (10 atoms): from 9 s (144 k-points, light settings) to 21 s (400 k-points) on 4 vCPUs, summing to 53 s.", "r²SCAN relaxation, 2 runs (10 atoms, 5 steps): 9 s (180 k-points) and 12 s (400 k-points) on 16 vCPUs.", "r²SCAN single point with band energies (10 atoms, 192 k-points, bands at 149 k-points): 10 s on 16 vCPUs (AMD EPYC).", "Together these used 13 vCPU-minutes."]}}